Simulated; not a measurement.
{"formula": "CaPb3Br8", "space_group": "R-3m", "property": "relaxed structure and formation energy", "method": {"name": "r²SCAN+rVV10", "program": "dft", "known_error": "On layered crystals in our tests, it missed measured formation enthalpies by 0.08 eV per atom and volumes by 1.9% on average. Its competing phases and elements may have used any of our builds. Put on one zero, their energies agreed within 0.13 meV per atom in nine of ten, but about one magnetic run in fifty ended in another state."}, "notes": ["A learned potential took the relaxation's first steps, and DFT finished it. No distortion of lower symmetry was looked for, except any that an order of spins or orbitals brings, so the crystal may be unstable against one.", "The values with spin–orbit coupling rest on a further run, with no atom moved. All the others leave it out. In our tests on four compounds of Pb, formation energies lay 0.12 eV per atom below measured enthalpies on average without the coupling, and 0.03 below with it.", "The hull is built from a list of measured and predicted phases of these elements, in the same method. Most of those were relaxed by a learned potential and then loosely by DFT, which in a few left the potential's cell as it was.", "Without spin–orbit coupling, which lowers free atoms of Tl, Pb, Bi and Po, the cohesive energy is too high.", "A label such as Br1 counts that element's sites, in the structure's order.", "The formation energy is relative to fcc Ca, fcc Pb and solid Br₂.", "Our list of phases has no other structure of this formula, so none was compared.", "Without spin–orbit coupling, the gap in r²SCAN+rVV10 of a halide of Tl or Pb is typically about 10% too narrow.", "With spin–orbit coupling a gap in r²SCAN+rVV10 is usually too narrow, so it needn't be nearer the real one than the gap without."], "values": {"formation_energy_eV_per_atom": -1.337, "energy_above_hull_meV_per_atom": 29, "cohesive_energy_eV_per_atom": 3.29, "band_gap_eV": 3.24, "gap_is_direct": false, "least_direct_gap_eV": 3.32, "density_g_per_cm3": 5.22, "volume_Å3_per_atom": 34.52, "magnetic_order": "none", "formation_energy_with_spin_orbit_eV_per_atom": -1.265, "band_gap_with_spin_orbit_eV": 2.71, "least_direct_gap_with_spin_orbit_eV": 2.78, "dimensions_of_bonding": 2, "is_polar": false, "nearest_neighbours_Å": {"Ca–Br": 2.91, "Pb–Br": 3.03}, "neighbours": {"Ca": "6 Br at 2.91 Å [CaBr₆ octahedron]", "Pb": "6 Br (2 at 3.03 and 4 at 3.04 Å) [PbBr₆ octahedron, angles 83 to 97°]", "Br1": "3 Pb at 3.03 Å", "Br2": "1 Ca at 2.91 Å and 2 Pb at 3.04 Å"}, "lowest_mixture_of_other_formulas": [{"formula": "PbBr2", "space_group": "Pnma", "share_of_atoms": 0.75, "formation_energy_eV_per_atom": -1.055, "structure_is_from": "the Materials Project"}, {"formula": "CaBr2", "space_group": "R-3m", "share_of_atoms": 0.25, "formation_energy_eV_per_atom": -2.298, "structure_is_from": "Alexandria"}], "energy_above_that_mixture_meV_per_atom": 29}, "structure": {"cell": {"a": 8.774, "c": 18.637}, "sites": [["Ca", "3a", 0, 0, 0], ["Pb", "9e", 0.5, 0, 0], ["Br", "6c", 0, 0, 0.2444], ["Br", "18h", 0.16, 0.84, 0.0859]], "relaxed_in": "r²SCAN+rVV10", "before_relaxation": {"source": "a calculated one from the Alexandria database", "space_group": "R-3m", "cell": {"a": 8.892, "c": 20.389}, "sites": [["Ca", "3a", 0, 0, 0], ["Pb", "9e", 0.5, 0, 0], ["Br", "6c", 0, 0, 0.251], ["Br", "18h", 0.1599, 0.8401, 0.0788]]}}, "notes_on_the_results": {"notes": ["Through its 6 Br, Ca shares edges with 6 Pb. Through its 6 Br, Pb shares edges with 2 Ca and 4 Pb.", "The strongest bonds, judged by their lengths, form layers, and the shortest contact between those is Br–Br at 3.83 Å.", "The CaBr₂ in the mixture lies 7 meV per atom below a measured form, which is in space group Pnnm (COD 4031227).", "No moments survive from a start with parallel spins.", "The band gap is indirect, from the zone-boundary point k = (0, 0.5, 1) to the zone-boundary point k = (0, 0, 1.5). The least direct gap lies at the zone-boundary point k = (0, 0, 1.5). Here k is in the reciprocal axes of the conventional cell."]}, "run_times": {"relaxation_and_ground_state": ["The learned potential PET-MAD, first guess at the structure, which DFT may not use (12 atoms): 18 s on 4 vCPUs (Intel Xeon).", "r²SCAN+rVV10 single point, 2 runs (12 atoms, 3×3×3 k-mesh): 9 s and 11 s (spin-polarised) on 4 vCPUs (Intel Xeon).", "r²SCAN+rVV10 relaxation (12 atoms, 3×3×3 k-mesh, 6 steps): 19 s on 4 vCPUs (Intel Xeon).", "r²SCAN+rVV10 relaxation (12 atoms, 98 k-points, 2 steps): 7 s on 16 vCPUs (Intel Xeon).", "r²SCAN+rVV10 single point with band energies (12 atoms, 3×3×3 k-mesh, bands at 36 k-points): 9 s on 16 vCPUs (Intel Xeon).", "r²SCAN+rVV10 single point with band energies (12 atoms, 3×3×3 k-mesh, bands at 25 k-points): 17 s on 4 vCPUs (Intel Xeon).", "r²SCAN+rVV10+SOC single point with band energies, 2 runs (12 atoms, 3×3×3 k-mesh): 9 s (bands at 8 k-points) and 16 s (with a search for the band edges over many further k-points) on 16 vCPUs (Intel Xeon).", "Together these used 16 vCPU-minutes."]}}